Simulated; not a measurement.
{"formula": "CuO", "space_group": "P4_2/mmc", "property": "barrier to an ion's migration", "of": {"ion": "O", "charge": -2, "mechanism": "vacancy", "path": "the easiest"}, "method": {"name": "r²SCAN in a supercell, on paths from nudged elastic bands in the learned potential PET-OMat", "program": "The DFT code, with UPET 0.3.1 and ASE 3.30 for the paths", "known_error": "For doubly charged ions in magnets we have compared only two barriers with measurements, and r²SCAN+U was within the measured range for Co in CoO, and 0.4 eV above it for Ni in NiO, where half of that came from a saddle that ended in a higher electronic state."}, "notes": ["The search ran in the learned potential PET-OMat, in a supercell of 72 atoms that repeats every 10.1 Å, with the crystal's lattice held. The vacancy is made by removing O²⁻, against a uniform background charge.", "The remaining notes are on the crystal's structure and ground state.", "A real form can lie above another if it is made at high pressure or temperature. DFT can also misrank two forms, as r²SCAN puts rutile above anatase, and hcp Co above bcc.", "r²SCAN binds monovalent Cu in oxides too weakly against divalent Cu and the metal, by about 0.1 eV for each Cu atom in our test against measurement. So it makes Cu₂O unstable against CuO and Cu, though the real one is stable.", "r²SCAN can choose the wrong magnetic order, or give one to a crystal that really has none."], "caution": "Some of these results are doubtful; see the notes after them.", "values": {"barrier_eV": null}, "structure": {"cell": {"a": 2.894, "c": 5.141}, "sites": [["Cu", "2c", 0, 0.5, 0], ["O", "2e", 0, 0, 0.25]], "relaxed_in": "r²SCAN", "starting_structure": "a measured one from the Crystallography Open Database"}, "ground_state": {"method": "r²SCAN", "program": "dft", "energy_above_hull_meV_per_atom": 9, "magnetic_order": "antiferromagnetic"}, "notes_on_the_results": {"notes": ["No barrier is given, since with the charge of O as a simple ion, the vacancy's supercell has no gap left, so either that isn't its charge or the supercell is too small.", "Energies are counted from the vacancy's lowest form, and the potential's values, with the same correction for the cell's size, are in brackets. Those come from structures that the potential relaxed and DFT didn't. The hop calculated in r²SCAN is one of 2.89 Å along a, with its saddle at 0.92 eV (0.98).", "The potential's own energies, on structures that it relaxed and DFT didn't, give 0.98 eV. Taken as they stand, DFT's give a path in the ab plane at 0.92 eV, which includes +0.03 eV for the cell's size, from structures that the potential relaxed and DFT didn't. That figure fails a check, so it may be far off, and doesn't count as a value.", "In the supercell the potential has 0.95 eV for the saddle that limits its own easiest path, and on the same structures, with no atom moved, a second potential, MACE-MPA-0, has 0.86 eV.", "The remaining notes are on the crystal's structure and ground state.", "Its volume ends 6% larger than in the measured structure from which it began, which is beyond the usual error.", "The crystal's relaxation began in space group C2/c with 4 atoms in the primitive cell, and ended within 0.03 Å of the higher symmetry of space group P4_2/mmc.", "The crystal lies 9 meV per atom above another structure of this formula, one from the Materials Project in space group C2/c. That structure was calculated in its measured magnetic order, which our search of orders doesn't reach.", "Without a U, the gap in r²SCAN of a compound with moments on an open d shell can be several times too narrow."]}, "run_times": {"this_property": ["The learned potential PET-OMat, relaxations and nudged elastic bands for a vacancy's hops (71 atoms, at least 8 paths, minima and saddles relaxed again with 287 atoms): 13 min on 16 vCPUs (Intel Xeon).", "The learned potential PET-OMat, finite-difference Hessian to precondition DFT's steps, 2 runs (71 atoms): 40 to 41 s each on 4 vCPUs (AMD EPYC).", "r²SCAN single point, 9 runs (71 atoms, 4 k-points, spin-polarised, charged cell): 20 to 55 s each on 16 vCPUs, summing to 4.4 min.", "Together these used 4.7 vCPU-hours."]}}